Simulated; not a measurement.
{"layers_of": "SiCl", "formula": "SiCl", "series": "Only the coverage changes.", "face": "Ti₅Si₃(0001)", "about": "Part of a network of reactions for the thermal atomic layer deposition of Ti5Si3 on itself. The slab was cut from the crystal at rev-vdW-DF2's lattice (a = 7.444, c = 5.105 Å), and is 7.7 Å thick, with its lowest 53% of atoms held and Si and Ti outermost. In rev-vdW-DF2 it had the lowest surface energy of 13 endings of 3 low-index faces that aren't polar, each in its smallest cell, at chemical potentials midway between those of the film's equilibria with its two neighbouring solids. It's a magnet in rev-vdW-DF2, with up to 0.3 μB on an atom, and the learned potentials that proposed its structures take no spin. In rev-vdW-DF2's tests of this slab with Cl, CO and an adatom, a finer k-mesh than the energies' moved an energy of adsorption by up to 0.005 eV (0.2%), and more held layers by 0.08 eV (3.8%), where the percentages are of those energies' mean size. The moments lie in the slab's held underside, and the calculated crystal has none. They vary by a few μB a cell with the method and the k-mesh, at little cost in energy. r²SCAN+rVV10 would make the clean slab a stronger magnet, and 10 meV an atom lower than without spin, but that state isn't used.", "method": "Plane-wave PAW DFT in our DFT code. rev-vdW-DF2 made the structures and vibrations, from starts that learned potentials proposed, and r²SCAN+rVV10, optB88-vdW and RPBE are single points on those structures. optB88-vdW is close kin to rev-vdW-DF2, so their agreement shows little. RPBE has no dispersion, so it binds large fragments too weakly, to the slab and to each other. A star marks what is adsorbed. Energies are electronic, with no zero-point energy unless they say so. PET-MAD ran with D3 dispersion. The slab is Ti54Si36, with its lowest 48 atoms held, in a cell of 1.44 nm² by 25 Å, with a dipole correction. Its k-mesh is 2×2 shifted for structures and 3×3 shifted for energies, which are extrapolated from a Gaussian smearing of 0.2 eV. Each energy had a search for lower electronic states. rev-vdW-DF2's also tested for a magnet, and the other methods have spin only where it found one. Each layer is the lowest that was found with every copy whole and touching the slab, and with no atom of the slab over about 1.8 Å from its site. It has to repeat with the cell, so an order that doesn't fit is missed. Copies may not come within bonding distance, of about 1.25 single bonds, except by metal, Si or B atoms, or as bare P. Nothing here tests a layer against breaking up, or against a compound of the film.", "known_errors": ["Against 9 binding energies of H, O and small molecules on Ru, Rh and Ir, derived from measurements, the mean absolute error was 0.33 eV (29% of the mean size) in rev-vdW-DF2, 0.49 (43%) in r²SCAN+rVV10, 0.33 (29%) in optB88-vdW and 0.29 (25%) in RPBE. In rev-vdW-DF2, all of them were too strong. RPBE's error is mostly that of NH₃ and two alkanes, which it binds too weakly or not at all. In rev-vdW-DF2, 7 differences between them of over 0.2 eV (0.61 on average) were 25% off, and 100% had the right sign. So rev-vdW-DF2 missed our pass mark (0.2 eV and 25%, with differences under 50% off and 85% right in sign). Trends between faces are barely tested. No measured case had a halogen, a precursor or a large ligand, or was on Mo or a compound.", "Against the 7 densest layers seen in vacuum on Ru and Rh, the mean absolute error was 0.10 of a layer (17% of the mean size) in rev-vdW-DF2, 0.14 (23%) in r²SCAN+rVV10, 0.10 (17%) in optB88-vdW and 0.08 (14%) in RPBE. Ours end where one more molecule binds by under 30 kT, partly at assumed temperatures, and Cl's and Br's were 56% and 31% too dense in rev-vdW-DF2, though slow sticking may limit the measured ones. Against 2 measured falls of binding with coverage on Ru, the mean absolute error was 0.18 eV (41% of the mean size) in rev-vdW-DF2, 0.15 (34%) in r²SCAN+rVV10, 0.18 (40%) in optB88-vdW and 0.07 (16%) in RPBE. So rev-vdW-DF2 met our pass mark (20% in the layers, and 0.2 eV and 50% in the falls). No measured case was of a large ligand, or on Mo or a compound.", "For 42 random fragments and faces, a search twice as long from another seed differed by 0.010 eV a copy on average over 216 counts (4% of their mean change with coverage), and 0.24 at worst, where no atom of the slab had moved by over 0.8 Å. Where one had, it was 0.037 eV a copy on average over 69 counts (11% of their mean change with coverage), and 0.23 at worst.", "In 54 random cases with no spin in the narrower cells, VASP's r²SCAN+rVV10 gave the changes in a copy's mean energy with coverage within 0.011 eV of this program's on average (2.4% of their mean size), and 0.05 eV at worst."], "search": "At each count the learned potential PET-MAD began 64 to 128 relaxations, of ordered and random arrangements and of changes to the lowest. Another learned potential also ranked the lowest, with short anneals. DFT relaxed up to 7 of each count, and a lower one may exist.", "reaction": "SiH4(g) + HCl(g) → SiCl* + 2.5 H2(g)", "how_to_read": "A further copy's energy is the mean for those added since the row before. Structures have z from the clean slab's highest atom. Only the last listed copy vibrates, with everything else still, and it needn't be a typical one.", "clean_face_in_rev-vdW-DF2": {"sides_Å": [[12.89, 0.0], [-6.45, 11.17]], "repeats_of_its_smallest_cell": 3, "work_function_eV": 4.54, "highest_atoms_Å": "Ti 4.30 7.44 -1.13; Ti 4.30 0.00 -1.13; Ti -2.15 3.72 -1.13; Ti 2.15 3.72 -1.13; Ti -4.30 7.44 -1.14; Ti 8.60 0.00 -1.13; Ti 0.00 5.57 -0.20; Ti 6.45 9.29 -0.20; Ti 6.45 1.84 -0.20; Ti 4.82 4.66 -0.20; Ti -1.62 8.38 -0.20; Ti 11.27 0.94 -0.21; Ti 1.63 8.38 -0.20; Ti 1.63 0.94 -0.20; Ti 8.08 4.66 -0.20; Si 0.00 2.87 0.00; Si 6.45 6.60 0.00; Si 0.00 10.32 0.00; Si 2.49 6.01 0.00; Si -3.96 9.73 0.00; Si 8.94 2.28 0.00; Si 3.96 9.73 0.00; Si 3.96 2.28 0.00; Si -2.49 6.01 0.00"}, "layers": [{"copies": 1, "per_nm²": 0.7, "each_further_copy_eV": {"rev-vdW-DF2": -1.83, "r²SCAN+rVV10": -1.73, "optB88-vdW": -1.77, "RPBE": -1.07, "range": "0.76 eV, 48% of their mean size (0.10 eV without RPBE)", "signs": "agree"}, "in_rev-vdW-DF2": {"copies_by_their_bonds": {"Cl to 1 Ti; Si to 3 Ti": 1}, "bonds_to_the_slab_Å": {"Cl–Ti": "2.47", "Si–Ti": "2.52 to 2.61"}, "mean_bader_charge_e": -0.94, "work_function_eV": 4.78, "moment_of_the_cell_μB": {"clean": 2.07, "with_it": 2.22}, "largest_move_of_a_slab_atom_Å": 0.15, "the_last_copy's_wavenumbers_cm-1": "88 117 136 172 236 324", "structure_Å": "Si 6.44 11.28 1.62; Cl 6.44 9.17 2.42"}}, {"copies": 3, "per_nm²": 2.1, "each_further_copy_eV": {"rev-vdW-DF2": -1.86, "r²SCAN+rVV10": -1.77, "optB88-vdW": -1.8, "RPBE": -1.1, "range": "0.76 eV, 47% of their mean size (0.09 eV without RPBE)", "signs": "agree"}, "mean_of_all_copies_eV": {"rev-vdW-DF2": -1.85, "r²SCAN+rVV10": -1.75, "optB88-vdW": -1.79, "RPBE": -1.09}, "in_rev-vdW-DF2": {"copies_by_their_bonds": {"Cl to 1 Ti; Si to 1 Si and 3 Ti": 3}, "bonds_to_the_slab_Å": {"Cl–Ti": "2.57", "Si–Si": "2.73 to 2.74", "Si–Ti": "2.40 to 2.94"}, "to_the_nearest_other_copy_Å": "4.64", "mean_bader_charge_e": -0.73, "work_function_eV": 4.63, "moment_of_the_cell_μB": {"clean": 2.07, "with_it": 1.25}, "largest_move_of_a_slab_atom_Å": 0.22, "the_last_copy's_wavenumbers_cm-1": "82 87 116 188 230 454", "structure_Å": "Si -0.13 8.07 1.64; Cl 1.80 8.51 2.51; Si 7.06 3.52 1.64; Cl 6.47 1.63 2.51; Si 12.42 -0.42 1.64; Cl 11.07 1.03 2.51"}}, {"copies": 6, "per_nm²": 4.2, "each_further_copy_eV": {"rev-vdW-DF2": -1.34, "r²SCAN+rVV10": -1.26, "optB88-vdW": -1.26, "RPBE": -0.67, "range": "0.67 eV, 59% of their mean size (0.08 eV without RPBE)", "signs": "agree"}, "mean_of_all_copies_eV": {"rev-vdW-DF2": -1.6, "r²SCAN+rVV10": -1.51, "optB88-vdW": -1.52, "RPBE": -0.88}, "in_rev-vdW-DF2": {"copies_by_their_bonds": {"Cl to 1 Ti; Si to 3 Ti": 2, "Cl to 1 Ti; Si to 1 Si and 3 Ti": 1, "Si to 2 Si and 1 Ti": 1, "Cl to 1 Ti; Si to 2 Si and 2 Ti": 1, "Si to 2 Si and 2 Ti": 1}, "bonds_to_the_slab_Å": {"Cl–Ti": "2.46 to 2.54", "Si–Si": "2.40 to 2.89", "Si–Ti": "2.40 to 2.87"}, "to_the_nearest_other_copy_Å": "2.35 to 3.65", "contacts_of_bonding_length_between_copies": {"Si–Si": 1}, "mean_bader_charge_e": -0.55, "work_function_eV": 5.12, "moment_of_the_cell_μB": {"clean": 2.07, "with_it": 1.15}, "largest_move_of_a_slab_atom_Å": 0.6, "the_last_copy_is_bonded": "Cl to 1 Ti; Si to 3 Ti", "the_last_copy's_wavenumbers_cm-1": "93 107 153 189 252 304", "structure_Å": "Si 0.53 7.34 1.68; Cl -0.01 5.40 2.45; Si 7.38 8.26 1.71; Cl 6.55 7.70 3.56; Si -3.29 7.53 1.49; Cl -3.66 5.43 2.52; Si -0.20 -0.11 1.68; Cl 1.71 0.77 2.45; Si 7.85 0.70 1.24; Cl 8.44 0.20 3.16; Si 6.52 3.48 1.71; Cl 4.66 4.58 2.47"}}, {"copies": 8, "per_nm²": 5.6, "each_further_copy_eV": {"rev-vdW-DF2": -1.57, "r²SCAN+rVV10": -1.66, "optB88-vdW": -1.51, "RPBE": -1.16, "range": "0.50 eV, 34% of their mean size (0.15 eV without RPBE)", "signs": "agree"}, "mean_of_all_copies_eV": {"rev-vdW-DF2": -1.59, "r²SCAN+rVV10": -1.55, "optB88-vdW": -1.52, "RPBE": -0.95}, "in_rev-vdW-DF2": {"copies_by_their_bonds": {"Si to 1 Si and 1 Ti": 2, "Cl to 1 Ti; Si to 3 Ti": 2, "Cl to 1 Ti; Si to 3 Si and 3 Ti": 1, "Si to 1 Ti": 1, "Si to 1 Si and 2 Ti": 1, "Cl to 1 Ti; Si to 1 Si and 3 Ti": 1}, "bonds_to_the_slab_Å": {"Cl–Ti": "2.44 to 2.74", "Si–Si": "2.37 to 2.89", "Si–Ti": "2.40 to 3.10"}, "to_the_nearest_other_copy_Å": "2.24 to 3.34", "contacts_of_bonding_length_between_copies": {"Si–Si": 8}, "mean_bader_charge_e": -0.39, "work_function_eV": 5.19, "moment_of_the_cell_μB": {"clean": 2.07, "with_it": 1.3}, "largest_move_of_a_slab_atom_Å": 0.51, "the_last_copy_is_bonded": "Cl to 1 Ti; Si to 1 Si and 3 Ti", "the_last_copy's_wavenumbers_cm-1": "94 114 123 185 233 460", "structure_Å": "Si 2.68 0.58 2.09; Cl 2.77 1.85 3.76; Si 8.66 7.60 1.23; Cl 8.32 5.40 2.34; Si -2.98 9.53 2.42; Cl -2.59 8.93 4.42; Si 13.15 0.05 1.63; Cl 11.41 0.98 2.56; Si 0.37 7.33 1.67; Cl 0.06 5.43 2.58; Si 7.43 9.20 2.51; Cl 6.54 8.46 4.23; Si -0.26 9.45 2.04; Cl 0.36 10.70 3.56; Si 5.91 3.16 1.78; Cl 4.71 4.80 2.47"}}, {"copies": 9, "per_nm²": 6.3, "each_further_copy_eV": {"rev-vdW-DF2": -0.67, "r²SCAN+rVV10": -0.22, "optB88-vdW": -0.61, "RPBE": 0.78, "range": "1.45 eV, 254% of their mean size (0.45 eV without RPBE)", "signs": "differ, but only by RPBE's"}, "mean_of_all_copies_eV": {"rev-vdW-DF2": -1.49, "r²SCAN+rVV10": -1.4, "optB88-vdW": -1.42, "RPBE": -0.76}, "in_rev-vdW-DF2": {"copies_by_their_bonds": {"Cl to 1 Ti; Si to 3 Ti": 3, "Si to 1 Ti": 2, "Cl to 1 Ti; Si to 1 Si and 1 Ti": 2, "Cl to 1 Ti; Si to 2 Si and 2 Ti": 1, "Cl to 1 Ti; Si to 2 Si and 3 Ti": 1}, "bonds_to_the_slab_Å": {"Cl–Ti": "2.46 to 2.67", "Si–Si": "2.46 to 2.81", "Si–Ti": "2.48 to 3.08"}, "to_the_nearest_other_copy_Å": "2.32 to 2.43", "contacts_of_bonding_length_between_copies": {"Si–Si": 7}, "mean_bader_charge_e": -0.41, "work_function_eV": 5.22, "moment_of_the_cell_μB": {"clean": 2.07, "with_it": 1.09}, "largest_move_of_a_slab_atom_Å": 0.48, "the_last_copy_is_bonded": "Cl to 1 Ti; Si to 2 Si and 3 Ti", "the_last_copy's_wavenumbers_cm-1": "108 116 150 219 311 345", "structure_Å": "Si 6.66 8.72 2.39; Cl 6.34 8.50 4.43; Si 8.65 7.77 1.40; Cl 8.69 5.64 2.44; Si -0.17 7.77 1.73; Cl -0.22 5.59 2.49; Si -2.24 8.78 2.41; Cl -2.43 8.78 4.48; Si 13.10 -0.12 1.74; Cl 11.18 0.77 2.47; Si 4.77 7.84 1.19; Cl 2.94 8.25 2.49; Si 8.08 2.44 2.51; Cl 6.84 0.53 2.59; Si 6.34 3.68 1.60; Cl 4.66 4.69 2.54; Si 4.25 -0.27 1.31; Cl 3.05 1.20 2.53"}}, {"copies": 10, "per_nm²": 6.9, "each_further_copy_eV": {"rev-vdW-DF2": -1.87, "r²SCAN+rVV10": -2.05, "optB88-vdW": -1.73, "RPBE": -1.56, "range": "0.49 eV, 27% of their mean size (0.32 eV without RPBE)", "signs": "agree"}, "mean_of_all_copies_eV": {"rev-vdW-DF2": -1.53, "r²SCAN+rVV10": -1.46, "optB88-vdW": -1.45, "RPBE": -0.84}, "in_rev-vdW-DF2": {"copies_by_their_bonds": {"Si to 1 Ti": 2, "Si to 1 Si and 1 Ti": 2, "Cl to 1 Ti; Si to 2 Si and 3 Ti": 1, "Si to 1 Si and 3 Ti": 1, "Cl to 1 Ti; Si to 1 Si and 3 Ti": 1, "Cl to 1 Ti; Si to 3 Si and 3 Ti": 1, "Cl to 1 Ti; Si to 3 Ti": 1, "Si to 2 Si and 2 Ti": 1}, "bonds_to_the_slab_Å": {"Cl–Ti": "2.41 to 2.51", "Si–Si": "2.48 to 2.92", "Si–Ti": "2.50 to 3.13"}, "to_the_nearest_other_copy_Å": "2.41 to 2.87", "contacts_of_bonding_length_between_copies": {"Si–Si": 10}, "mean_bader_charge_e": -0.36, "work_function_eV": 5.46, "moment_of_the_cell_μB": {"clean": 2.07, "with_it": 1.01}, "largest_move_of_a_slab_atom_Å": 0.51, "the_last_copy_is_bonded": "Si to 2 Si and 2 Ti", "the_last_copy's_wavenumbers_cm-1": "70 114 176 185 200 561", "structure_Å": "Si 2.40 4.19 1.28; Cl 2.19 2.17 2.47; Si -0.68 7.02 1.71; Cl -0.47 6.97 3.76; Si 13.17 -0.40 1.74; Cl 11.22 0.57 2.48; Si 4.33 5.20 2.35; Cl 4.16 5.16 4.41; Si 4.47 7.38 1.25; Cl 2.50 8.42 2.35; Si 7.99 6.54 2.26; Cl 8.26 5.95 4.27; Si -3.13 8.11 1.84; Cl -3.08 9.42 3.49; Si 6.46 4.11 1.74; Cl 6.32 2.00 2.53; Si 6.37 8.36 2.43; Cl 5.73 8.69 4.38; Si -1.54 4.32 1.25; Cl -2.10 3.84 3.16"}}, {"copies": 12, "per_nm²": 8.3, "each_further_copy_eV": {"rev-vdW-DF2": -1.01, "r²SCAN+rVV10": -0.9, "optB88-vdW": -0.86, "RPBE": -0.17, "range": "0.84 eV, 114% of their mean size (0.15 eV without RPBE)", "signs": "agree"}, "mean_of_all_copies_eV": {"rev-vdW-DF2": -1.44, "r²SCAN+rVV10": -1.37, "optB88-vdW": -1.35, "RPBE": -0.73}, "in_rev-vdW-DF2": {"copies_by_their_bonds": {"Cl to 1 Ti; Si to 2 Si and 3 Ti": 6, "Si to 3 Ti": 3, "Si to 1 Si and 2 Ti": 3}, "bonds_to_the_slab_Å": {"Cl–Ti": "2.61 to 2.62", "Si–Si": "2.53 to 2.90", "Si–Ti": "2.56 to 2.85"}, "to_the_nearest_other_copy_Å": "2.43 to 2.45", "contacts_of_bonding_length_between_copies": {"Si–Si": 9}, "mean_bader_charge_e": -0.43, "work_function_eV": 5.59, "moment_of_the_cell_μB": {"clean": 2.07, "with_it": 1.08}, "largest_move_of_a_slab_atom_Å": 0.71, "the_last_copy_is_bonded": "Si to 1 Si and 2 Ti", "the_last_copy's_wavenumbers_cm-1": "66 99 165 265 289 506", "structure_Å": "Si 6.45 3.47 1.91; Cl 6.44 2.69 3.84; Si -4.95 7.53 1.30; Cl -3.23 8.18 2.59; Si 1.50 3.80 1.30; Cl 3.22 4.46 2.59; Si 6.45 10.91 1.91; Cl 6.44 10.13 3.84; Si 7.95 0.08 1.30; Cl 9.66 0.74 2.58; Si 0.00 2.14 2.30; Cl 0.00 2.42 4.37; Si 0.00 7.19 1.91; Cl 0.00 6.41 3.84; Si 6.45 5.87 2.30; Cl 6.45 6.14 4.37; Si -1.50 3.81 1.30; Cl -3.22 4.46 2.59; Si 4.95 7.53 1.30; Cl 3.23 8.18 2.59; Si 4.95 0.08 1.30; Cl 3.23 0.74 2.58; Si 0.00 9.59 2.31; Cl 0.00 9.86 4.37"}}, {"copies": 13, "per_nm²": 9.0, "each_further_copy_eV": {"rev-vdW-DF2": -0.62, "r²SCAN+rVV10": -0.85, "optB88-vdW": -0.61, "RPBE": 0.06, "range": "0.91 eV, 170% of their mean size (0.24 eV without RPBE)", "signs": "differ, but only by RPBE's"}, "mean_of_all_copies_eV": {"rev-vdW-DF2": -1.38, "r²SCAN+rVV10": -1.33, "optB88-vdW": -1.3, "RPBE": -0.67}, "in_rev-vdW-DF2": {"copies_by_their_bonds": {"Si to 1 Ti": 3, "Si to 1 Si and 1 Ti": 2, "Si to 2 Si and 2 Ti": 2, "Cl to 1 Ti; Si to 2 Si and 3 Ti": 2, "Si to 3 Ti": 2, "Si to 2 Si and 1 Ti": 1, "Si to 1 Si and 3 Ti": 1}, "bonds_to_the_slab_Å": {"Cl–Ti": "2.52 to 2.61", "Si–Si": "2.45 to 2.91", "Si–Ti": "2.44 to 2.98"}, "to_the_nearest_other_copy_Å": "2.32 to 3.26", "contacts_of_bonding_length_between_copies": {"Si–Si": 13}, "mean_bader_charge_e": -0.28, "work_function_eV": 5.52, "moment_of_the_cell_μB": {"clean": 2.07, "with_it": 1.13}, "largest_move_of_a_slab_atom_Å": 0.55, "the_last_copy_is_bonded": "Si to 3 Ti", "the_last_copy's_wavenumbers_cm-1": "83 98 185 247 291 518", "structure_Å": "Si 3.09 8.11 1.81; Cl 3.14 9.27 3.55; Si 1.99 5.66 2.62; Cl 1.70 5.21 4.63; Si -1.70 11.40 1.20; Cl -2.37 10.81 3.05; Si -2.46 3.45 1.24; Cl -0.96 4.51 2.50; Si 8.55 6.80 1.24; Cl 8.94 7.72 3.04; Si 7.59 1.38 2.28; Cl 7.09 0.59 4.15; Si 4.43 6.19 1.90; Cl 5.56 6.57 3.64; Si 2.39 3.83 1.25; Cl 1.81 1.85 2.31; Si 8.46 3.83 2.58; Cl 8.83 4.54 4.47; Si 5.87 10.87 1.62; Cl 6.41 10.26 3.51; Si 6.20 3.47 1.93; Cl 5.11 3.30 3.72; Si 10.01 1.30 2.35; Cl 10.66 1.50 4.31; Si 0.64 7.48 1.82; Cl -0.34 8.20 3.50"}}, {"copies": 15, "per_nm²": 10.4, "each_further_copy_eV": {"rev-vdW-DF2": -0.4, "r²SCAN+rVV10": -0.39, "optB88-vdW": -0.22, "RPBE": 0.82, "range": "1.22 eV, 267% of their mean size (0.18 eV without RPBE)", "signs": "differ, but only by RPBE's"}, "mean_of_all_copies_eV": {"rev-vdW-DF2": -1.25, "r²SCAN+rVV10": -1.2, "optB88-vdW": -1.15, "RPBE": -0.47}, "in_rev-vdW-DF2": {"copies_by_their_bonds": {"Si to 1 Si and 2 Ti": 5, "Si to 2 Si and 2 Ti": 2, "Cl to 1 Ti; Si to 2 Si and 3 Ti": 2, "Si to 1 Si and 1 Ti": 2, "Si to 1 Ti": 2, "Si to 1 Si and 3 Ti": 1, "Si to 3 Ti": 1}, "bonds_to_the_slab_Å": {"Cl–Ti": "2.47", "Si–Si": "2.48 to 2.90", "Si–Ti": "2.45 to 3.17"}, "to_the_nearest_other_copy_Å": "2.32 to 2.91", "contacts_of_bonding_length_between_copies": {"Si–Si": 16}, "mean_bader_charge_e": -0.26, "work_function_eV": 5.51, "moment_of_the_cell_μB": {"clean": 2.07, "with_it": 1.09}, "largest_move_of_a_slab_atom_Å": 0.42, "the_last_copy_is_bonded": "Si to 1 Ti", "the_last_copy's_wavenumbers_cm-1": "80 131 176 248 377 534", "structure_Å": "Si 2.84 4.38 1.79; Cl 2.48 5.17 3.68; Si -1.23 11.44 1.79; Cl -0.72 10.73 3.68; Si 8.20 0.35 1.21; Cl 8.81 -0.43 3.00; Si 10.32 4.07 1.28; Cl 10.76 2.05 2.19; Si -3.55 11.24 1.74; Cl -4.05 10.65 3.66; Si 1.51 2.48 1.73; Cl 0.75 2.33 3.66; Si 8.68 6.90 1.28; Cl 7.15 8.30 2.20; Si 6.50 5.13 2.10; Cl 6.55 5.82 4.07; Si 5.31 3.07 2.10; Cl 4.47 2.58 3.95; Si 5.84 10.82 1.57; Cl 5.57 10.66 3.62; Si 7.69 3.07 2.10; Cl 8.31 2.77 4.07; Si -0.13 7.37 1.86; Cl 0.83 7.92 3.61; Si 4.40 6.93 1.21; Cl 4.03 7.85 3.00; Si -2.41 7.41 2.66; Cl -2.75 7.91 4.63; Si -1.23 5.38 2.66; Cl -0.97 4.83 4.63"}}, {"copies": 16, "per_nm²": 11.1, "each_further_copy_eV": {"rev-vdW-DF2": -0.05, "r²SCAN+rVV10": -0.12, "optB88-vdW": 0.15, "RPBE": 0.99, "range": "1.11 eV, 339% of their mean size (0.27 eV without RPBE)", "signs": "differ"}, "mean_of_all_copies_eV": {"rev-vdW-DF2": -1.17, "r²SCAN+rVV10": -1.14, "optB88-vdW": -1.07, "RPBE": -0.38}, "in_rev-vdW-DF2": {"copies_by_their_bonds": {"Si to 1 Si and 2 Ti": 5, "Si to 1 Ti": 3, "Si to 2 Si and 2 Ti": 2, "Cl to 1 Ti; Si to 2 Si and 4 Ti": 2, "Si to 1 Si and 1 Ti": 2, "Si to 3 Ti": 1, "Si to 1 Si and 3 Ti": 1}, "bonds_to_the_slab_Å": {"Cl–Ti": "2.61 to 2.62", "Si–Si": "2.44 to 2.89", "Si–Ti": "2.43 to 3.15"}, "to_the_nearest_other_copy_Å": "2.32 to 2.99", "contacts_of_bonding_length_between_copies": {"Si–Si": 19}, "mean_bader_charge_e": -0.26, "work_function_eV": 5.3, "moment_of_the_cell_μB": {"clean": 2.07, "with_it": 1.05}, "largest_move_of_a_slab_atom_Å": 0.71, "the_last_copy_is_bonded": "Si to 1 Si and 3 Ti", "the_last_copy's_wavenumbers_cm-1": "143 154 175 213 300 512", "structure_Å": "Si 8.20 0.40 1.16; Cl 8.87 -0.46 2.89; Si 10.78 3.96 1.21; Cl 10.77 2.11 2.34; Si 8.82 7.36 1.21; Cl 7.21 8.27 2.34; Si 7.52 2.91 2.14; Cl 7.93 2.35 4.11; Si 6.28 5.05 2.15; Cl 6.00 5.69 4.11; Si -2.18 7.63 2.66; Cl -2.35 8.16 4.63; Si -1.25 11.33 1.70; Cl -0.65 10.78 3.62; Si 2.74 4.42 1.70; Cl 2.57 5.21 3.62; Si 9.42 5.44 2.62; Cl 9.09 5.25 4.63; Si 5.16 2.98 2.03; Cl 4.28 2.47 3.85; Si 0.09 7.50 1.85; Cl 0.96 8.00 3.67; Si -0.92 5.46 2.65; Cl -0.56 5.05 4.63; Si -3.57 11.20 1.74; Cl -4.04 10.66 3.68; Si 4.45 6.90 1.17; Cl 4.04 7.91 2.89; Si 1.47 2.48 1.74; Cl 0.77 2.34 3.68; Si 5.80 10.79 1.55; Cl 5.57 10.66 3.61"}}], "denser_layers": "With 17 copies PET-MAD's relaxations left no such layer: a copy broke up (32 starts). DFT didn't try that count. So the last row is where the search ended, and a real layer may saturate before or after it.", "unevenness": "In rev-vdW-DF2 these counts lie above patches of a thinner and a denser layer: 6 (0.27 eV a cell), 9 (0.60 eV a cell). Either the copies gather into islands, or the cell or the search missed a lower arrangement.", "lower_structures": ["In rev-vdW-DF2, with 6 in the cell, a start in which a copy broke up ended 0.81 eV a cell lower, so that layer is at best metastable.", "In rev-vdW-DF2, with 8 in the cell, a start in which a copy broke up ended 1.32 eV a cell lower, so that layer is at best metastable.", "In rev-vdW-DF2, with 9 in the cell, a start in which a copy broke up ended 1.59 eV a cell lower, so that layer is at best metastable.", "In rev-vdW-DF2, with 10 in the cell, a start in which a copy broke up ended 0.31 eV a cell lower, so that layer is at best metastable.", "In rev-vdW-DF2, with 13 in the cell, a start in which a copy broke up ended 0.35 eV a cell lower, so that layer is at best metastable."], "whether_the_methods_agree_on_further_copies": {"margin_eV": 0.05, "on_each_member's_sign": {"agree": 6, "disagree": 4}, "on_each_pair's_order": {"agree": 37, "disagree": 5, "too_close_to_tell": 3}}, "doubts": ["Some of these results are doubtful; see the notes after them."], "notes_on_the_results": {"doubts": ["The layer of 1 has no spin in r²SCAN+rVV10, which would make the slab a stronger magnet. Its energy includes rev-vdW-DF2's change with spin less the clean slab's, of 0.00 eV.", "The layer of 1 had the program's warning on its electronic state: unconfirmed state.", "The layer of 3 has no spin in r²SCAN+rVV10, which would make the slab a stronger magnet. Its energy includes rev-vdW-DF2's change with spin less the clean slab's, of -0.01 eV.", "The layer of 3 had the program's warning on its electronic state: unconfirmed state.", "The layer of 6 has no spin in r²SCAN+rVV10, which would make the slab a stronger magnet. Its energy includes rev-vdW-DF2's change with spin less the clean slab's, of -0.01 eV.", "The layer of 8 has no spin in r²SCAN+rVV10, which would make the slab a stronger magnet. Its energy includes rev-vdW-DF2's change with spin less the clean slab's, of -0.01 eV.", "The layer of 8 had the program's warning on its electronic state: unconfirmed state.", "The layer of 9 has no spin in r²SCAN+rVV10, which would make the slab a stronger magnet. Its energy includes rev-vdW-DF2's change with spin less the clean slab's, of 0.00 eV.", "The layer of 9 had the program's warning on its electronic state: unconfirmed state.", "The layer of 10 has no spin in r²SCAN+rVV10, which would make the slab a stronger magnet. Its energy includes rev-vdW-DF2's change with spin less the clean slab's, of 0.00 eV.", "The layer of 12 has no spin in r²SCAN+rVV10, which would make the slab a stronger magnet. Its energy includes rev-vdW-DF2's change with spin less the clean slab's, of -0.02 eV.", "The layer of 13 has no spin in r²SCAN+rVV10, which would make the slab a stronger magnet. Its energy includes rev-vdW-DF2's change with spin less the clean slab's, of -0.01 eV.", "The layer of 15 has no spin in r²SCAN+rVV10, which would make the slab a stronger magnet. Its energy includes rev-vdW-DF2's change with spin less the clean slab's, of -0.01 eV.", "The layer of 16 has no spin in r²SCAN+rVV10, which would make the slab a stronger magnet. Its energy includes rev-vdW-DF2's change with spin less the clean slab's, of -0.01 eV.", "The layer of 16 had the program's warning on its electronic state: unconfirmed state."]}, "run_times": ["a search for a fragment's layers with the learned potential PET-MAD (126 atoms): 10,175 s on 16 vCPUs (Intel Xeon).", "anneals by molecular dynamics, and relaxations with a learned potential, and not DFT, 10 runs (92 to 122 atoms): 100 to 132 s each on one shared H100.", "relaxations with a learned potential, and not DFT, 10 runs (92 to 122 atoms): 1 to 3 s each on one shared H100.", "rev-vdW-DF2 relaxation of a slab in our DFT code, 46 runs (90 to 122 atoms): 360 to 2,202 s each on 16 vCPUs (AMD EPYC, Intel Xeon).", "rev-vdW-DF2 single point on a slab in our DFT code, with a search for lower electronic states, 15 runs (90 to 122 atoms): 38 to 9,352 s each on 16 vCPUs (AMD EPYC, Intel Xeon).", "r²SCAN+rVV10 single point on a slab in our DFT code, with a search for lower electronic states, 11 runs (90 to 122 atoms): 189 to 707 s each on 16 vCPUs (AMD EPYC, Intel Xeon).", "optB88-vdW single point on a slab in our DFT code, with a search for lower electronic states, 3 runs (90 to 96 atoms): 644 to 1,262 s each on 16 vCPUs (AMD EPYC).", "RPBE single point on a slab in our DFT code, with a search for lower electronic states, 3 runs (90 to 96 atoms): 859 to 1,399 s each on 16 vCPUs (AMD EPYC).", "rev-vdW-DF2 force constants of an adsorbate by finite differences in our DFT code, 10 runs (92 to 122 atoms): 495 to 919 s each on 16 vCPUs (AMD EPYC, Intel Xeon).", "rev-vdW-DF2 single point on a slab in our DFT code, with a search for lower electronic states, 8 runs (102 to 122 atoms): 775 to 2,292 s each on 32 vCPUs (Intel Xeon).", "optB88-vdW single point on a slab in our DFT code, with a search for lower electronic states, 8 runs (102 to 122 atoms): 417 to 2,438 s each on 32 vCPUs (Intel Xeon).", "RPBE single point on a slab in our DFT code, with a search for lower electronic states, 8 runs (102 to 122 atoms): 475 to 1,215 s each on 32 vCPUs (Intel Xeon)."]}